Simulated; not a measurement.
{"formula": "GdAgOSe", "space_group": "P4bm", "property": "relaxed structure and formation energy", "method": {"name": "r²SCAN", "program": "dft", "known_error": "On compounds other than oxides and halides in our tests, it missed measured formation enthalpies by 0.06 eV per atom and volumes by 1.6% on average. Its competing phases and elements may have used any of our builds. Put on one zero, their energies agreed within 0.13 meV per atom in nine of ten, but about one magnetic run in fifty ended in another state."}, "notes": ["The hull is built from a list of measured and predicted phases of these elements, in the same method. Most of those were relaxed by a learned potential and then loosely by DFT, which in a few left the potential's cell as it was.", "In our tests the cohesive energies of 22 transition metals missed by 0.4 eV per atom on average, and a compound carries its elements' errors in proportion.", "A label such as Gd1 counts that element's sites, in the structure's order.", "Our list of phases has no other structure of this formula, so none was compared.", "The gap in r²SCAN is typically 20 to 30% too narrow, by our tests.", "r²SCAN can choose the wrong magnetic order, or give one to a crystal that really has none."], "structure": {"cell": {"a": 5.6, "c": 9.557}, "sites": [["Ag", "4c", 0.1892, 0.6892, 0], ["Gd", "2a", 0, 0, 0.3898], ["Gd", "2b", 0.5, 0, 0.6276], ["O", "4c", 0.2495, 0.7495, 0.5109], ["Se", "2a", 0, 0, 0.8045], ["Se", "2b", 0.5, 0, 0.2241]], "relaxed_in": "r²SCAN", "before_relaxation": {"source": "a calculated one from the Open Quantum Materials Database", "space_group": "Pba2", "cell": {"a": 5.624, "b": 5.629, "c": 9.428}, "sites": [["Ag", "4c", 0.2304, 0.2203, 0], ["Gd", "2a", 0, 0, 0.3784], ["Gd", "2b", 0, 0.5, 0.6173], ["O", "4c", 0.2497, 0.2496, 0.4974], ["Se", "2a", 0, 0, 0.7873], ["Se", "2b", 0, 0.5, 0.2062]]}}, "values": {"formation_energy_eV_per_atom": -2.133, "energy_above_hull_meV_per_atom": 1, "cohesive_energy_eV_per_atom": 5.2, "band_gap_eV": 1.82, "gap_is_direct": true, "least_direct_gap_eV": 1.82, "density_g_per_cm3": 7.98, "volume_Å3_per_atom": 18.73, "magnetic_order": "ferrimagnetic", "kind_of_order_is_decided_in_this_method": true, "net_moment_μB_per_formula_unit": 0.0, "dimensions_of_bonding": 3, "is_polar": true, "nearest_neighbours_Å": {"Gd–O": 2.27, "Ag–Se": 2.61}, "neighbours": {"Ag": "4 Se (1 at 2.61, 2 at 2.76 and 1 at 3.26 Å) and 5 Ag (4 at 2.88 and 1 at 3.00 Å)", "Gd1": "4 O at 2.29 Å and 4 Se at 3.22 Å [1 more Se at 3.96 Å]", "Gd2": "4 O (2 at 2.27 and 2 at 2.28 Å) and 4 Se at 3.27 Å [1 more Se at 3.86 Å]", "O": "4 Gd (1 at 2.27, 1 at 2.28 and 2 at 2.29 Å)", "Se1": "4 Ag at 2.76 Å and 4 Gd at 3.27 Å", "Se2": "4 Ag (2 at 2.61 and 2 at 3.26 Å, the nearest two 70° apart) and 4 Gd at 3.22 Å"}, "shortest_distances_of_other_pairs_Å": {"Gd–Gd": 3.61, "Ag–Gd": 3.86}, "lowest_mixture_of_other_formulas": [{"formula": "Gd2O2Se", "space_group": "P-3m1", "share_of_atoms": 0.625, "formation_energy_eV_per_atom": -3.336, "structure_is_from": "the Materials Project"}, {"formula": "Ag2Se", "space_group": "P2_12_12_1", "share_of_atoms": 0.375, "formation_energy_eV_per_atom": -0.132, "structure_is_from": "the Materials Project"}], "energy_above_that_mixture_meV_per_atom": 1}, "notes_on_the_results": {"notes": ["DFT reaches this structure both by itself and after a learned potential has taken the relaxation's first steps. No distortion of lower symmetry was looked for, except any that an order of spins or orbitals brings, so the crystal may be unstable against one.", "The crystal's relaxation began in space group Pba2 with 16 atoms in the primitive cell, and ended within 0.03 Å of the higher symmetry of space group P4bm.", "Through its 4 Se, Ag shares edges with 4 Ag and 4 Gd, and corners with 4 Ag (Ag–Se–Ag 70 to 98°) and 8 Gd. Through its 4 O and 4 Se, each Gd shares faces with 4 Gd, edges with 4 Ag and 4 Gd, and corners with 8 Ag and 4 Gd.", "The formation energy is relative to fcc Ag, ferromagnetic hcp Gd, O₂ molecules and trigonal Se.", "The relaxed crystal is itself among the listed phases, one from OQMD.", "Its opposed Gd moments are equal, as in an antiferromagnet, and it counts as ferrimagnetic only because no symmetry relates their sites.", "The band gap is direct, at Γ. Both edges of the gap belong to the spin of the positive moments."]}, "run_times": {"relaxation_and_ground_state": ["The learned potential PET-OMat, first guess at the structure, which DFT may not use (16 atoms): 8 s on 4 vCPUs (AMD EPYC).", "r²SCAN single point, 17 runs (spin-polarised): from 27 s (16 atoms, 24 k-points, light settings) to 85 s (32 atoms, 12 k-points, light settings) on 4 vCPUs (Intel Xeon), summing to 16 min.", "r²SCAN single point (32 atoms, 16 k-points, spin-polarised, light settings): 39 s on 16 vCPUs (Intel Xeon).", "r²SCAN relaxation, 7 runs (spin-polarised): from 32 s (16 atoms, 36 k-points, 8 steps) to 77 s (32 atoms, 16 k-points, 6 steps) on 16 vCPUs (Intel Xeon), summing to 5.8 min.", "r²SCAN single point with band energies (16 atoms, 128 k-points, bands at 43 k-points, spin-polarised): 39 s on 16 vCPUs (Intel Xeon).", "r²SCAN single point with band energies (16 atoms, 128 k-points, bands at 3 k-points, spin-polarised): 1.7 min on 4 vCPUs (Intel Xeon).", "Together these used 3.1 vCPU-hours."]}}